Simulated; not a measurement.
{"formula": "Hf2Zr6Fe", "space_group": "P-62m", "property": "electric field gradients and quadrupole couplings", "method": {"name": "r²SCAN", "program": "dft", "known_error": "In our tests on 74 crystals, none a known magnet or with a U, 83 quadrupole couplings lay typically 10% from the measured ones, but small ones can be far off, and in four salts with nearly degenerate d orbitals Fe's Mössbauer splittings were mostly 1.6 to 3 times too large."}, "notes": ["The gradients are for atoms at rest. Vzz is the tensor's principal value of largest size. A coupling is the size of eQVzz/h, for the isotope's tabulated quadrupole moment Q (Stone, IAEA, INDC(NDS)-0833, 2021). A site's number counts its element's sites in the structure's order.", "Spin–orbit coupling is left out, which can move the gradients at and beside Hf. In our tests it moved some heavy elements' by next to nothing, and Bi's in Bi₂Se₃ by over half.", "The remaining notes are on the crystal's structure and ground state.", "r²SCAN puts the magnetic metals Cr, Fe and Co too low in energy beside many of their compounds, so one that has been made can seem unstable, most of all where that element is among its competing phases.", "r²SCAN can give a metal moments that are too large, or that the real one lacks, and can choose the wrong order."], "caution": "Some of these results are doubtful; see the notes after them.", "values": {"sites": {"Hf": {"Vzz_1e21_V_per_m2": -5.15, "asymmetry": 0.07, "Vzz_axis": "along c (towards a neighbouring Hf)", "isotope": "177Hf", "quadrupole_coupling_size_MHz": 420, "highest_NQR_line_MHz": 89.9}, "Zr1": {"Vzz_1e21_V_per_m2": -1.93, "asymmetry": 0.95, "isotope": "91Zr", "quadrupole_coupling_size_MHz": 8.22, "highest_NQR_line_MHz": 2.19}, "Zr2": {"Vzz_1e21_V_per_m2": 7.49, "asymmetry": 0.66, "isotope": "91Zr", "quadrupole_coupling_size_MHz": 31.9, "highest_NQR_line_MHz": 8.93}, "Fe": {"Vzz_1e21_V_per_m2": 6.95, "asymmetry": 0.01}}}, "structure": {"cell": {"a": 8.299, "c": 3.295}, "sites": [["Hf", "2c", "1/3", "2/3", 0], ["Zr", "3f", 0.2454, 0, 0], ["Zr", "3g", 0.6139, 0, 0.5], ["Fe", "1b", 0, 0, 0.5]], "relaxed_in": "r²SCAN", "starting_structure": "a calculated one from the Alexandria database"}, "ground_state": {"method": "r²SCAN", "program": "dft", "energy_above_hull_meV_per_atom": 100, "magnetic_order": "antiferromagnetic"}, "notes_on_the_results": {"notes": ["At Zr1, Zr2 and Fe, a coarser mesh of k-points may change the gradient by up to a quarter, or by 0.04 × 10²¹ V/m² where it is small.", "The gradients are those of the magnetic state, whose order, uneven filling of the orbitals or slight distortion can give a site a gradient or an asymmetry that the structure's symmetry forbids. Where it makes a site's atoms differ, the largest is given. Vzz runs from −1.93 to −1.87 at Zr1 and from +7.16 to +7.49 at Zr2. An NQR line leaves out the hyperfine field of that order, which would split it.", "Where the asymmetry is near 1, Vzz's sign and axis say little."]}, "run_times": {"this_property": ["r²SCAN single point with electric field gradients, 2 runs (18 atoms, spin-polarised): 3.0 min (240 k-points) and 3.7 min (504 k-points) on 16 vCPUs."]}}